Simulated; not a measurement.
{"formula": "Pd3Pt12Cu", "space_group": "P4/mmm", "property": "electric field gradients and quadrupole couplings", "method": {"name": "r²SCAN", "program": "dft", "known_error": "In our tests on 74 crystals, none a known magnet or with a U, 83 quadrupole couplings lay typically 10% from the measured ones, but small ones can be far off, and in four salts with nearly degenerate d orbitals Fe's Mössbauer splittings were mostly 1.6 to 3 times too large."}, "notes": ["Spin–orbit coupling is left out, which can move the gradients at and beside Pt. In our tests it moved some heavy elements' by next to nothing, and Bi's in Bi₂Se₃ by over half.", "The gradients are those of the magnetic state, whose order, uneven filling of the orbitals or slight distortion can give a site a gradient or an asymmetry that the structure's symmetry forbids."], "caution": "Some of these results are doubtful; see the notes after them.", "values": {"sites": null}, "structure": {"cell": {"a": 3.909, "c": 15.68}, "sites": [["Pd", "1a", 0, 0, 0], ["Pd", "2g", 0, 0, 0.2521], ["Pt", "1c", 0.5, 0.5, 0], ["Pt", "1d", 0.5, 0.5, 0.5], ["Pt", "2h", 0.5, 0.5, 0.253], ["Pt", "4i", 0, 0.5, 0.1259], ["Pt", "4i", 0, 0.5, 0.3796], ["Cu", "1b", 0, 0, 0.5]], "relaxed_in": "r²SCAN", "starting_structure": "a calculated one from the Alexandria database"}, "ground_state": {"method": "r²SCAN", "program": "dft", "energy_above_hull_meV_per_atom": 1, "magnetic_order": "ferromagnetic", "kind_of_order_is_decided_in_this_method": false}, "notes_on_the_results": {"notes": ["The gradients are for atoms at rest. Vzz is the tensor's principal value of largest size, in 10²¹ V/m², and η its asymmetry. A site's number counts its element's sites in the structure's order. None is given as a value, since a gradient at Pt didn't settle.", "At Pt1, Vzz = +0.45 along c and η = 0. A coarser mesh of k-points changes it by 16%.", "At Pt2, Vzz = −2.71 along c and η = 0.", "The gradient at Pt3 didn't settle, since its Vzz of about −0.10 changes by 0.30 on a coarser mesh of k-points.", "At Pt4, Vzz = +1.21 at right angles to c and η = 0.41.", "At Pt5, Vzz = +0.52 along c and η = 0.16. A coarser mesh of k-points changes it by 23%.", "By Löwdin's projections, Pt2's d orbitals hold 8.94 electrons, and dxy + dx²−y² − (dxz + dyz)/2 − dz² is +0.11, with z along the axis of Vzz; Pt4's d orbitals hold 8.94 electrons, and dxy + dx²−y² − (dxz + dyz)/2 − dz² is +0.06, with z along the axis of Vzz; Pt5's d orbitals hold 8.97 electrons, and dxy + dx²−y² − (dxz + dyz)/2 − dz² is −0.05, with z along the axis of Vzz. These counts move charge from anions to cations, so they compare only between sites with like neighbours, and to about 0.03 electron. A positive imbalance makes Vzz more positive, but uneven p orbitals, which aren't counted, often outweigh it.", "Vzz at other sites: Pd1 +0.58, Pd2 −1.75, Cu +0.50. Vzz at Pd1 is unsure, since it changes much with the k-points.", "At another element's site that isn't called unsure, a coarser mesh of k-points may change the gradient by up to a quarter, or by 0.04 × 10²¹ V/m² where it is small.", "The remaining notes are on the crystal's structure and ground state.", "The magnetic order is undecided, since the lowest states are too close to rank with confidence. DFT often gives a metal weak moments that the real one lacks, so this one's may not be real.", "The moments vanish in a run with spin–orbit coupling, so the magnetic order that is given may exist only without it."]}, "run_times": {"this_property": ["r²SCAN single point with electric field gradients, 2 runs (16 atoms, spin-polarised, 800 eV cutoff): 2.0 min (768 k-points) and 3.9 min (392 k-points) on 16 vCPUs.", "r²SCAN single point (16 atoms, 1,152 k-points, spin-polarised): 87 s on 16 vCPUs (AMD EPYC).", "Together these used 2.0 vCPU-hours."]}}